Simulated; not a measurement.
{"formula": "ZnNiOS", "space_group": "P6_3mc", "property": "altermagnetism and spin splitting", "method": {"name": "r²SCAN", "program": "dft", "known_error": "Its classing of a given order agreed with a second analysis for all 137 antiferromagnets in our tests, so it is as sure as the calculated order and structure."}, "notes": ["These values belong to the calculated collinear order, which may well not be the real one, and another order would have others.", "The remaining notes are on the crystal's structure and ground state.", "A non-collinear magnetic order, of which none was calculated, may be lower.", "r²SCAN can choose the wrong magnetic order, or give one to a crystal that really has none."], "caution": "The crystal's structure or ground state is in some doubt; see the notes after the results.", "values": {"is_altermagnet": false, "largest_spin_moment_within_a_sphere_μB": 1.55, "best_other_order_less_best_altermagnet_meV_per_magnetic_atom": -21}, "structure": {"cell": {"a": 3.377, "c": 11.082}, "sites": [["Zn", "2a", 0, 0, 0], ["Ni", "2b", "1/3", "2/3", 0.241], ["O", "2a", 0, 0, 0.1679], ["S", "2b", "1/3", "2/3", 0.8838]], "relaxed_in": "r²SCAN", "starting_structure": "a calculated one from the Open Quantum Materials Database"}, "ground_state": {"method": "r²SCAN", "program": "dft", "energy_above_hull_meV_per_atom": 264, "magnetic_order": "antiferromagnetic"}, "notes_on_the_results": {"notes": ["In the calculated order, spins are opposed in 2/3 of the Ni–Ni pairs at 3.38 Å. The real crystal's pattern can be another.", "It isn't an altermagnet, since a translation takes one spin's atoms to the other's, which makes the two spins' bands the same at every k-point. Of the orders that were searched, the best altermagnet lies 21 meV per Ni higher. That compares the best order of each sort on the structure and k-points of the search's rougher runs, and so leaves out what each gains by relaxing.", "The remaining notes are on the crystal's structure and ground state.", "In its magnetic order, a distortion strains the crystal by up to 0.2% and shifts atoms by up to 0.01 Å, which is averaged out in the structure that is given.", "Without a U, the gap in r²SCAN of a compound with moments on an open d shell can be several times too narrow."]}}